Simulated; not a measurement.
{"material": "amorphous Si₀.₈Nb₀.₂O₂.₁ on GaN", "family": "amorphous insulators on GaN and silicon carbide", "design": {"channel": "GaN", "host": "Si", "guest": "Nb", "share": 0.2, "nitrogen": 0}, "what": "one periodic stack of amorphous Si₀.₈Nb₀.₂O₂.₁ and GaN(0001), with two interfaces", "formula": "Ga120Nb8H18N120O93Si32", "method": "Quenched from the melt with the learned potential PET-MAD, and partly relaxed in r²SCAN with the channel's inner planes held. The barriers use this stack's line-up, HSE06 edges for the channel, and dielectric-dependent PBE0 edges for the vibrating glass. The channel is two mirrored halves, whose backs are capped with hydrogen and face each other across a gap.", "check_against_measurements": {"summary": "Barriers for holes were compared with 18 photoemission values from three groups, mostly of simple oxides on GaN. A change of insulator within one group's values was 0.63 eV off, against 1.03 eV for predicting no change, but among the metal oxides alone it was hardly better than predicting no change. Barriers for electrons failed the same check (1.6 eV off, no better than no change), and oxynitrides, the interface's own dipole and the other properties are unchecked.", "properties": {"barrier for holes": {"bar": "missed, with an error in a change of 0.63 eV, where 0.5 was allowed and predicting no change gives 1.03", "least_change_taken_as_resolved": "0.65 eV"}}, "failed": {"barrier for electrons": "an error in a change of 1.63 eV, against a bar of 0.50 and 1.60 for predicting no change"}}, "known_limit": "Against 12 measured cases on GaN and SiC, ten of this method's conduction edges were within about 0.8 eV, as often high as low. MgO's was about 3 eV too low, and that of an oxide of Al and Ti 1.5 eV too high. So a change in the barrier for electrons between insulators was no better than predicting none.", "caveats": ["By our own rule, a cell is partly crystallised if its cations' strongest Bragg peak is over half a perfect crystal's. Glassy ones have 0.15 to 0.4 of it, and some lie between.", "The hybrid's gaps of these glasses can miss those of real films by about 2 eV either way. Silica's is 9.9 eV against a measured 8.9 (Afanas'ev and Stesmans, 2000), and MgO's barriers on GaN are 2.3 eV for holes and 0.1 for electrons, against a measured 1.2 and 2.8 (Supardan and colleagues, 2019)."], "against_photoemission": "This very pair wasn't compared. In the check's SiO₂ on GaN, the barrier for holes is within 0.1 eV of the median of 2 series of measurements (whose values span 1.2 eV). This design may miss by another amount.", "quench_ps": 13.8, "partly_crystallised": false, "strongest_bragg_peak_of_the_cations": 0.221, "barriers_ev": {"electrons": 0.997, "holes": 3.375}, "r2scan_gap_at_one_k_point_ev": 1.531, "largest_force_left_ev_angstrom": 0.071, "structure_from_learned_potential": {"lattice_angstrom": [[9.567, 5.524, 0.0], [-9.567, 5.524, 0.0], [0.0, 0.0, 49.479]], "sites_fractional": [["Ga", 0.9903, 0.5075, 0.5695], ["Ga", 0.1591, 0.8358, 0.5667], ["Ga", 0.9983, 0.9969, 0.5618], ["Ga", 0.162, 0.3408, 0.5687], ["Ga", 0.3377, 0.6757, 0.5685], ["Ga", 0.3506, 0.1714, 0.5676], ["Ga", 0.4924, 0.4992, 0.5642], ["Ga", 0.6672, 0.8351, 0.5657], ["Ga", 0.4869, 0.0147, 0.5736], ["Ga", 0.6455, 0.3265, 0.5687], ["Ga", 0.8095, 0.6473, 0.5647], ["Ga", 0.8313, 0.1664, 0.5681], ["N", 0.1651, 0.6685, 0.5564], ["N", 0.324, 0.997, 0.5529], ["N", 0.1698, 0.17, 0.558], ["N", 0.3257, 0.5034, 0.554], ["N", 0.5021, 0.8428, 0.5561], ["N", 0.495, 0.3408, 0.5511], ["N", 0.6559, 0.6652, 0.5519], ["N", 0.8354, 0.0038, 0.5533], ["N", 0.6653, 0.1641, 0.5561], ["N", 0.8238, 0.4888, 0.5525], ["N", 0.9842, 0.8223, 0.5542], ["N", 0.9948, 0.3381, 0.5558], ["Ga", 0.1667, 0.6663, 0.5158], ["Ga", 0.334, 0.9999, 0.5147], ["Ga", 0.1701, 0.1694, 0.5153], ["Ga", 0.3324, 0.501, 0.5148], ["Ga", 0.4997, 0.8358, 0.5162], ["Ga", 0.5007, 0.3343, 0.5134], ["Ga", 0.6651, 0.6663, 0.5135], ["Ga", 0.8321, 0.0008, 0.5139], ["Ga", 0.6653, 0.1656, 0.5164], ["Ga", 0.8321, 0.4969, 0.5143], ["Ga", 0.9984, 0.8305, 0.5142], ["Ga", 0.9984, 0.3343, 0.5158], ["N", 0.0, 0.5, 0.5016], ["N", 0.1667, 0.8333, 0.5016], ["N", 0.0, 0.0, 0.5016], ["N", 0.1667, 0.3333, 0.5016], ["N", 0.3333, 0.6667, 0.5016], ["N", 0.3333, 0.1667, 0.5016], ["N", 0.5, 0.5, 0.5016], ["N", 0.6667, 0.8333, 0.5016], ["N", 0.5, 0.0, 0.5016], ["N", 0.6667, 0.3333, 0.5016], ["N", 0.8333, 0.6667, 0.5016], ["N", 0.8333, 0.1667, 0.5016], ["Ga", 0.0, 0.5, 0.4621], ["Ga", 0.1667, 0.8333, 0.4621], ["Ga", 0.0, 0.0, 0.4621], ["Ga", 0.1667, 0.3333, 0.4621], ["Ga", 0.3333, 0.6667, 0.4621], ["Ga", 0.3333, 0.1667, 0.4621], ["Ga", 0.5, 0.5, 0.4621], ["Ga", 0.6667, 0.8333, 0.4621], ["Ga", 0.5, 0.0, 0.4621], ["Ga", 0.6667, 0.3333, 0.4621], ["Ga", 0.8333, 0.6667, 0.4621], ["Ga", 0.8333, 0.1667, 0.4621], ["N", 0.1667, 0.6667, 0.4491], ["N", 0.3333, 1.0, 0.4491], ["N", 0.1667, 0.1667, 0.4491], ["N", 0.3333, 0.5, 0.4491], ["N", 0.5, 0.8333, 0.4491], ["N", 0.5, 0.3333, 0.4491], ["N", 0.6667, 0.6667, 0.4491], ["N", 0.8333, 1.0, 0.4491], ["N", 0.6667, 0.1667, 0.4491], ["N", 0.8333, 0.5, 0.4491], ["N", 0.0, 0.8333, 0.4491], ["N", 1.0, 0.3333, 0.4491], ["Ga", 0.1667, 0.6667, 0.4096], ["Ga", 0.3333, 1.0, 0.4096], ["Ga", 0.1667, 0.1667, 0.4096], ["Ga", 0.3333, 0.5, 0.4096], ["Ga", 0.5, 0.8333, 0.4096], ["Ga", 0.5, 0.3333, 0.4096], ["Ga", 0.6667, 0.6667, 0.4096], ["Ga", 0.8333, 1.0, 0.4096], ["Ga", 0.6667, 0.1667, 0.4096], ["Ga", 0.8333, 0.5, 0.4096], ["Ga", 0.0, 0.8333, 0.4096], ["Ga", 1.0, 0.3333, 0.4096], ["N", 0.0, 0.5, 0.3967], ["N", 0.1667, 0.8333, 0.3967], ["N", 0.0, 0.0, 0.3967], ["N", 0.1667, 0.3333, 0.3967], ["N", 0.3333, 0.6667, 0.3967], ["N", 0.3333, 0.1667, 0.3967], ["N", 0.5, 0.5, 0.3967], ["N", 0.6667, 0.8333, 0.3967], ["N", 0.5, 0.0, 0.3967], ["N", 0.6667, 0.3333, 0.3967], ["N", 0.8333, 0.6667, 0.3967], ["N", 0.8333, 0.1667, 0.3967], ["Ga", 0.0, 0.5, 0.3571], ["Ga", 0.1667, 0.8333, 0.3571], ["Ga", 0.0, 0.0, 0.3571], ["Ga", 0.1667, 0.3333, 0.3571], ["Ga", 0.3333, 0.6667, 0.3571], ["Ga", 0.3333, 0.1667, 0.3571], ["Ga", 0.5, 0.5, 0.3571], ["Ga", 0.6667, 0.8333, 0.3571], ["Ga", 0.5, 0.0, 0.3571], ["Ga", 0.6667, 0.3333, 0.3571], ["Ga", 0.8333, 0.6667, 0.3571], ["Ga", 0.8333, 0.1667, 0.3571], ["N", 0.1667, 0.6667, 0.3442], ["N", 0.3333, 1.0, 0.3442], ["N", 0.1667, 0.1667, 0.3442], ["N", 0.3333, 0.5, 0.3442], ["N", 0.5, 0.8333, 0.3442], ["N", 0.5, 0.3333, 0.3442], ["N", 0.6667, 0.6667, 0.3442], ["N", 0.8333, 1.0, 0.3442], ["N", 0.6667, 0.1667, 0.3442], ["N", 0.8333, 0.5, 0.3442], ["N", 0.0, 0.8333, 0.3442], ["N", 1.0, 0.3333, 0.3442], ["H", 0.3333, 1.0, 0.3235], ["H", 0.1667, 0.1667, 0.3235], ["H", 0.3333, 0.5, 0.3235], ["H", 0.5, 0.8333, 0.3235], ["H", 0.6667, 0.6667, 0.3235], ["H", 0.6667, 0.1667, 0.3235], ["H", 0.8333, 0.5, 0.3235], ["H", 0.0, 0.8333, 0.3235], ["H", 1.0, 0.3333, 0.3235], ["Ga", 0.0045, 0.5106, 0.9991], ["Ga", 0.17, 0.8359, 0.9998], ["Ga", 0.0078, 0.0042, 0.0015], ["Ga", 0.1729, 0.3425, 0.9996], ["Ga", 0.3307, 0.6595, 0.0005], ["Ga", 0.3379, 0.173, 0.0041], ["Ga", 0.5033, 0.4992, 0.998], ["Ga", 0.6747, 0.8378, 0.9984], ["Ga", 0.509, 0.0072, 0.9964], ["Ga", 0.6695, 0.3404, 0.0003], ["Ga", 0.8388, 0.6727, 0.9991], ["Ga", 0.8382, 0.172, 0.0059], ["N", 0.1715, 0.6711, 0.0139], ["N", 0.3409, 0.0034, 0.0117], ["N", 0.1689, 0.1709, 0.0149], ["N", 0.3411, 0.4995, 0.0141], ["N", 0.5027, 0.8346, 0.0099], ["N", 0.5047, 0.3383, 0.0147], ["N", 0.6685, 0.6689, 0.0117], ["N", 0.8394, 0.0053, 0.0135], ["N", 0.6709, 0.1718, 0.0131], ["N", 0.8357, 0.5058, 0.013], ["N", 0.0049, 0.8373, 0.0138], ["N", 0.004, 0.3423, 0.0124], ["Ga", 0.1672, 0.6672, 0.0525], ["Ga", 0.3344, 0.9995, 0.0518], ["Ga", 0.1665, 0.1672, 0.0532], ["Ga", 0.3351, 0.4995, 0.0526], ["Ga", 0.5002, 0.8334, 0.051], ["Ga", 0.5011, 0.3353, 0.0531], ["Ga", 0.6664, 0.666, 0.0514], ["Ga", 0.834, 0.9992, 0.0531], ["Ga", 0.6652, 0.1672, 0.0527], ["Ga", 0.8337, 0.5011, 0.052], ["Ga", 0.0006, 0.8331, 0.0526], ["Ga", 0.0025, 0.3366, 0.0526], ["N", 0.0, 0.5, 0.0654], ["N", 0.1667, 0.8333, 0.0654], ["N", 0.0, 0.0, 0.0654], ["N", 0.1667, 0.3333, 0.0654], ["N", 0.3333, 0.6667, 0.0654], ["N", 0.3333, 0.1667, 0.0654], ["N", 0.5, 0.5, 0.0654], ["N", 0.6667, 0.8333, 0.0654], ["N", 0.5, 0.0, 0.0654], ["N", 0.6667, 0.3333, 0.0654], ["N", 0.8333, 0.6667, 0.0654], ["N", 0.8333, 0.1667, 0.0654], ["Ga", 0.0, 0.5, 0.105], ["Ga", 0.1667, 0.8333, 0.105], ["Ga", 0.0, 0.0, 0.105], ["Ga", 0.1667, 0.3333, 0.105], ["Ga", 0.3333, 0.6667, 0.105], ["Ga", 0.3333, 0.1667, 0.105], ["Ga", 0.5, 0.5, 0.105], ["Ga", 0.6667, 0.8333, 0.105], ["Ga", 0.5, 0.0, 0.105], ["Ga", 0.6667, 0.3333, 0.105], ["Ga", 0.8333, 0.6667, 0.105], ["Ga", 0.8333, 0.1667, 0.105], ["N", 0.1667, 0.6667, 0.1179], ["N", 0.3333, 1.0, 0.1179], ["N", 0.1667, 0.1667, 0.1179], ["N", 0.3333, 0.5, 0.1179], ["N", 0.5, 0.8333, 0.1179], ["N", 0.5, 0.3333, 0.1179], ["N", 0.6667, 0.6667, 0.1179], ["N", 0.8333, 1.0, 0.1179], ["N", 0.6667, 0.1667, 0.1179], ["N", 0.8333, 0.5, 0.1179], ["N", 0.0, 0.8333, 0.1179], ["N", 1.0, 0.3333, 0.1179], ["Ga", 0.1667, 0.6667, 0.1575], ["Ga", 0.3333, 1.0, 0.1575], ["Ga", 0.1667, 0.1667, 0.1575], ["Ga", 0.3333, 0.5, 0.1575], ["Ga", 0.5, 0.8333, 0.1575], ["Ga", 0.5, 0.3333, 0.1575], ["Ga", 0.6667, 0.6667, 0.1575], ["Ga", 0.8333, 1.0, 0.1575], ["Ga", 0.6667, 0.1667, 0.1575], ["Ga", 0.8333, 0.5, 0.1575], ["Ga", 0.0, 0.8333, 0.1575], ["Ga", 1.0, 0.3333, 0.1575], ["N", 0.0, 0.5, 0.1704], ["N", 0.1667, 0.8333, 0.1704], ["N", 0.0, 0.0, 0.1704], ["N", 0.1667, 0.3333, 0.1704], ["N", 0.3333, 0.6667, 0.1704], ["N", 0.3333, 0.1667, 0.1704], ["N", 0.5, 0.5, 0.1704], ["N", 0.6667, 0.8333, 0.1704], ["N", 0.5, 0.0, 0.1704], ["N", 0.6667, 0.3333, 0.1704], ["N", 0.8333, 0.6667, 0.1704], ["N", 0.8333, 0.1667, 0.1704], ["Ga", 0.0, 0.5, 0.21], ["Ga", 0.1667, 0.8333, 0.21], ["Ga", 0.0, 0.0, 0.21], ["Ga", 0.1667, 0.3333, 0.21], ["Ga", 0.3333, 0.6667, 0.21], ["Ga", 0.3333, 0.1667, 0.21], ["Ga", 0.5, 0.5, 0.21], ["Ga", 0.6667, 0.8333, 0.21], ["Ga", 0.5, 0.0, 0.21], ["Ga", 0.6667, 0.3333, 0.21], ["Ga", 0.8333, 0.6667, 0.21], ["Ga", 0.8333, 0.1667, 0.21], ["N", 0.1667, 0.6667, 0.2229], ["N", 0.3333, 1.0, 0.2229], ["N", 0.1667, 0.1667, 0.2229], ["N", 0.3333, 0.5, 0.2229], ["N", 0.5, 0.8333, 0.2229], ["N", 0.5, 0.3333, 0.2229], ["N", 0.6667, 0.6667, 0.2229], ["N", 0.8333, 1.0, 0.2229], ["N", 0.6667, 0.1667, 0.2229], ["N", 0.8333, 0.5, 0.2229], ["N", 0.0, 0.8333, 0.2229], ["N", 1.0, 0.3333, 0.2229], ["H", 0.3333, 1.0, 0.2435], ["H", 0.1667, 0.1667, 0.2435], ["H", 0.3333, 0.5, 0.2435], ["H", 0.5, 0.8333, 0.2435], ["H", 0.6667, 0.6667, 0.2435], ["H", 0.6667, 0.1667, 0.2435], ["H", 0.8333, 0.5, 0.2435], ["H", 0.0, 0.8333, 0.2435], ["H", 1.0, 0.3333, 0.2435], ["O", 0.0544, 0.5816, 0.8765], ["O", 0.6977, 0.0138, 0.7086], ["Nb", 0.4383, 0.5663, 0.6264], ["O", 0.5128, 0.0986, 0.6865], ["Si", 0.9417, 0.6131, 0.8914], ["Si", 0.545, 0.0922, 0.9324], ["O", 0.0163, 0.9423, 0.9114], ["O", 0.5466, 0.5093, 0.7267], ["O", 0.85, 0.0925, 0.7818], ["O", 0.8394, 0.1344, 0.6048], ["Si", 0.3004, 0.6979, 0.7169], ["Si", 0.1237, 0.088, 0.8977], ["O", 0.2486, 0.6684, 0.6862], ["Si", 0.0834, 0.3416, 0.892], ["Si", 0.8413, 0.5765, 0.6185], ["O", 0.5211, 0.3961, 0.9176], ["Si", 0.7756, 0.3034, 0.8911], ["O", 0.0464, 0.0169, 0.9636], ["O", 0.3671, 0.2597, 0.6806], ["Si", 0.0796, 0.6781, 0.9458], ["O", 0.6276, 0.5399, 0.7893], ["O", 0.2033, 0.7688, 0.6432], ["Si", 0.8285, 0.5079, 0.6761], ["O", 0.0737, 0.1955, 0.8836], ["Si", 0.4641, 0.8767, 0.8878], ["O", 0.6208, 0.3059, 0.7542], ["O", 0.0533, 0.35, 0.7711], ["O", 0.3794, 0.6608, 0.6056], ["O", 0.9862, 0.6824, 0.9208], ["Si", 0.8803, 0.7969, 0.8525], ["Si", 0.1314, 0.3788, 0.6364], ["O", 0.4538, 0.1668, 0.9339], ["O", 0.7848, 0.3547, 0.6912], ["O", 0.1693, 0.4166, 0.9188], ["O", 0.3835, 0.5651, 0.8273], ["O", 0.6354, 0.3397, 0.9648], ["O", 0.8675, 0.7319, 0.9638], ["Si", 0.2533, 0.5579, 0.9377], ["Nb", 0.5347, 0.5678, 0.9141], ["O", 0.9449, 0.7275, 0.8714], ["O", 0.668, 0.0672, 0.8188], ["O", 0.4954, 0.189, 0.5914], ["Nb", 0.6692, 0.9399, 0.7918], ["O", 0.2881, 0.8253, 0.731], ["Si", 0.7477, 0.937, 0.8877], ["O", 0.689, 0.1963, 0.9152], ["O", 0.0165, 0.2232, 0.6473], ["O", 0.0958, 0.1315, 0.7672], ["O", 0.7896, 0.5974, 0.7417], ["O", 0.7509, 0.1252, 0.6544], ["O", 0.9945, 0.9341, 0.8357], ["O", 0.5005, 0.4728, 0.9606], ["O", 0.0858, 0.4877, 0.6482], ["O", 0.4664, 0.7508, 0.7155], ["O", 0.1963, 0.4633, 0.8667], ["Si", 0.8663, 0.1057, 0.6348], ["Si", 0.3372, 0.6666, 0.8118], ["Nb", 0.8632, 0.8608, 0.9398], ["O", 0.7339, 0.815, 0.7969], ["O", 0.1621, 0.8195, 0.9634], ["O", 0.3649, 0.2935, 0.7694], ["Si", 0.1231, 0.5141, 0.7632], ["O", 0.1275, 0.2768, 0.9652], ["Nb", 0.3383, 0.0941, 0.6772], ["O", 0.794, 0.8442, 0.8705], ["O", 0.1976, 0.6607, 0.9292], ["O", 0.1507, 0.8903, 0.6013], ["O", 0.4019, 0.914, 0.6058], ["O", 0.9029, 0.7071, 0.7869], ["O", 0.57, 0.0412, 0.9615], ["Si", 0.7585, 0.6808, 0.8009], ["O", 0.614, 0.69, 0.6439], ["O", 0.9702, 0.571, 0.6042], ["Si", 0.6251, 0.8593, 0.7241], ["O", 0.2428, 0.5999, 0.7854], ["O", 0.3306, 0.216, 0.9677], ["O", 0.2284, 0.6748, 0.8332], ["O", 0.8407, 0.9521, 0.643], ["O", 0.0646, 0.2046, 0.8155], ["Nb", 0.1554, 0.1204, 0.8358], ["O", 0.718, 0.698, 0.9184], ["Si", 0.1339, 0.6357, 0.6627], ["O", 0.9319, 0.3218, 0.8914], ["Si", 0.7651, 0.7964, 0.6289], ["O", 0.5019, 0.9769, 0.8613], ["O", 0.7015, 0.2453, 0.8615], ["O", 0.2057, 0.5564, 0.7345], ["Si", 0.2685, 0.8995, 0.6216], ["O", 0.1482, 0.3768, 0.6046], ["O", 0.0418, 0.7979, 0.7409], ["Nb", 0.6983, 0.1571, 0.687], ["O", 0.6177, 0.9028, 0.7551], ["O", 0.4782, 0.8081, 0.8043], ["O", 0.7161, 0.7804, 0.719], ["O", 0.2037, 0.9733, 0.7033], ["O", 0.4626, 0.533, 0.8771], ["O", 0.8007, 0.4615, 0.8937], ["Si", 0.2001, 0.6237, 0.864], ["O", 0.2428, 0.0949, 0.8057], ["Si", 0.6583, 0.0895, 0.8509], ["Si", 0.9382, 0.662, 0.7581], ["O", 0.2899, 0.4412, 0.6493], ["O", 0.769, 0.0594, 0.8668], ["O", 0.7518, 0.5862, 0.6898], ["O", 0.4571, 0.4587, 0.6016], ["O", 0.7435, 0.8807, 0.964], ["O", 0.2156, 0.1858, 0.9226], ["O", 0.9948, 0.6138, 0.6789], ["O", 0.1978, 0.0695, 0.8709], ["O", 0.3244, 0.7315, 0.8821], ["Si", 0.7029, 0.6261, 0.7174], ["O", 0.7743, 0.6714, 0.8327], ["O", 0.3049, 0.0356, 0.6415], ["O", 0.2655, 0.0284, 0.7551], ["O", 0.7287, 0.8165, 0.5988], ["O", 0.4167, 0.6247, 0.9292], ["O", 0.7204, 0.5331, 0.596], ["Si", 0.3491, 0.4666, 0.8535], ["O", 0.8677, 0.7291, 0.6304], ["O", 0.4532, 0.9518, 0.9143], ["O", 0.7836, 0.4721, 0.645], ["O", 0.8149, 0.9859, 0.9166], ["O", 0.0026, 0.5598, 0.7625], ["O", 0.2492, 0.5492, 0.9701], ["Nb", 0.5529, 0.4141, 0.759], ["Si", 0.4988, 0.3204, 0.9485], ["Si", 0.2409, 0.1344, 0.7735], ["O", 0.9864, 0.5395, 0.9638], ["Si", 0.2002, 0.906, 0.7325], ["O", 0.3022, 0.311, 0.8452], ["Si", 0.0154, 0.1991, 0.7839], ["Si", 0.1759, 0.1721, 0.9542], ["O", 0.5805, 0.8304, 0.8914]]}, "structure_after_r2scan": {"lattice_angstrom": [[9.567, 5.524, 0.0], [-9.567, 5.524, 0.0], [0.0, 0.0, 49.479]], "sites_fractional": [["Ga", 0.9932, 0.5047, 0.5686], ["Ga", 0.1608, 0.8336, 0.5663], ["Ga", 0.9971, 0.9935, 0.5626], ["Ga", 0.1641, 0.3387, 0.5684], ["Ga", 0.3413, 0.6746, 0.5681], ["Ga", 0.3515, 0.1698, 0.5674], ["Ga", 0.4919, 0.4959, 0.5633], ["Ga", 0.673, 0.8335, 0.5657], ["Ga", 0.4894, 0.0144, 0.5735], ["Ga", 0.6485, 0.3279, 0.5692], ["Ga", 0.8118, 0.6475, 0.5652], ["Ga", 0.8337, 0.1644, 0.5678], ["N", 0.1682, 0.6673, 0.5561], ["N", 0.3257, 0.9954, 0.5529], ["N", 0.17, 0.1673, 0.5581], ["N", 0.327, 0.5018, 0.5537], ["N", 0.507, 0.8421, 0.5563], ["N", 0.4972, 0.3383, 0.5509], ["N", 0.6567, 0.6618, 0.552], ["N", 0.8367, 0.0029, 0.5528], ["N", 0.6682, 0.1649, 0.5563], ["N", 0.8271, 0.49, 0.5524], ["N", 0.9865, 0.8212, 0.5541], ["N", 0.997, 0.336, 0.5557], ["Ga", 0.1671, 0.6661, 0.5156], ["Ga", 0.3341, 0.9997, 0.5146], ["Ga", 0.1696, 0.1686, 0.5154], ["Ga", 0.3325, 0.5009, 0.5145], ["Ga", 0.5009, 0.836, 0.5162], ["Ga", 0.501, 0.3339, 0.5131], ["Ga", 0.6655, 0.6661, 0.5134], ["Ga", 0.8326, 0.0009, 0.5137], ["Ga", 0.6658, 0.1659, 0.5164], ["Ga", 0.8322, 0.4972, 0.5143], ["Ga", 0.9985, 0.8304, 0.5142], ["Ga", 0.9987, 0.334, 0.5156], ["N", 0.0, 0.5, 0.5016], ["N", 0.1667, 0.8333, 0.5016], ["N", 0.0, 0.0, 0.5016], ["N", 0.1667, 0.3333, 0.5016], ["N", 0.3333, 0.6667, 0.5016], ["N", 0.3333, 0.1667, 0.5016], ["N", 0.5, 0.5, 0.5016], ["N", 0.6667, 0.8333, 0.5016], ["N", 0.5, 0.0, 0.5016], ["N", 0.6667, 0.3333, 0.5016], ["N", 0.8333, 0.6667, 0.5016], ["N", 0.8333, 0.1667, 0.5016], ["Ga", 0.0, 0.5, 0.4621], ["Ga", 0.1667, 0.8333, 0.4621], ["Ga", 0.0, 0.0, 0.4621], ["Ga", 0.1667, 0.3333, 0.4621], ["Ga", 0.3333, 0.6667, 0.4621], ["Ga", 0.3333, 0.1667, 0.4621], ["Ga", 0.5, 0.5, 0.4621], ["Ga", 0.6667, 0.8333, 0.4621], ["Ga", 0.5, 0.0, 0.4621], ["Ga", 0.6667, 0.3333, 0.4621], ["Ga", 0.8333, 0.6667, 0.4621], ["Ga", 0.8333, 0.1667, 0.4621], ["N", 0.1667, 0.6667, 0.4491], ["N", 0.3333, 1.0, 0.4491], ["N", 0.1667, 0.1667, 0.4491], ["N", 0.3333, 0.5, 0.4491], ["N", 0.5, 0.8333, 0.4491], ["N", 0.5, 0.3333, 0.4491], ["N", 0.6667, 0.6667, 0.4491], ["N", 0.8333, 1.0, 0.4491], ["N", 0.6667, 0.1667, 0.4491], ["N", 0.8333, 0.5, 0.4491], ["N", 0.0, 0.8333, 0.4491], ["N", 1.0, 0.3333, 0.4491], ["Ga", 0.1667, 0.6667, 0.4096], ["Ga", 0.3333, 1.0, 0.4096], ["Ga", 0.1667, 0.1667, 0.4096], ["Ga", 0.3333, 0.5, 0.4096], ["Ga", 0.5, 0.8333, 0.4096], ["Ga", 0.5, 0.3333, 0.4096], ["Ga", 0.6667, 0.6667, 0.4096], ["Ga", 0.8333, 1.0, 0.4096], ["Ga", 0.6667, 0.1667, 0.4096], ["Ga", 0.8333, 0.5, 0.4096], ["Ga", 0.0, 0.8333, 0.4096], ["Ga", 1.0, 0.3333, 0.4096], ["N", 0.0, 0.5, 0.3967], ["N", 0.1667, 0.8333, 0.3967], ["N", 0.0, 0.0, 0.3967], ["N", 0.1667, 0.3333, 0.3967], ["N", 0.3333, 0.6667, 0.3967], ["N", 0.3333, 0.1667, 0.3967], ["N", 0.5, 0.5, 0.3967], ["N", 0.6667, 0.8333, 0.3967], ["N", 0.5, 0.0, 0.3967], ["N", 0.6667, 0.3333, 0.3967], ["N", 0.8333, 0.6667, 0.3967], ["N", 0.8333, 0.1667, 0.3967], ["Ga", 0.0, 0.5, 0.3571], ["Ga", 0.1667, 0.8333, 0.3571], ["Ga", 0.0, 0.0, 0.3571], ["Ga", 0.1667, 0.3333, 0.3571], ["Ga", 0.3333, 0.6667, 0.3571], ["Ga", 0.3333, 0.1667, 0.3571], ["Ga", 0.5, 0.5, 0.3571], ["Ga", 0.6667, 0.8333, 0.3571], ["Ga", 0.5, 0.0, 0.3571], ["Ga", 0.6667, 0.3333, 0.3571], ["Ga", 0.8333, 0.6667, 0.3571], ["Ga", 0.8333, 0.1667, 0.3571], ["N", 0.1667, 0.6667, 0.3442], ["N", 0.3333, 1.0, 0.3442], ["N", 0.1667, 0.1667, 0.3442], ["N", 0.3333, 0.5, 0.3442], ["N", 0.5, 0.8333, 0.3442], ["N", 0.5, 0.3333, 0.3442], ["N", 0.6667, 0.6667, 0.3442], ["N", 0.8333, 1.0, 0.3442], ["N", 0.6667, 0.1667, 0.3442], ["N", 0.8333, 0.5, 0.3442], ["N", 0.0, 0.8333, 0.3442], ["N", 1.0, 0.3333, 0.3442], ["H", 0.3333, 1.0, 0.3235], ["H", 0.1667, 0.1667, 0.3235], ["H", 0.3333, 0.5, 0.3235], ["H", 0.5, 0.8333, 0.3235], ["H", 0.6667, 0.6667, 0.3235], ["H", 0.6667, 0.1667, 0.3235], ["H", 0.8333, 0.5, 0.3235], ["H", 0.0, 0.8333, 0.3235], ["H", 1.0, 0.3333, 0.3235], ["Ga", 0.0022, 0.5076, 0.9993], ["Ga", 0.1677, 0.833, 0.9993], ["Ga", 0.0055, 0.0016, 0.0017], ["Ga", 0.1699, 0.3399, 0.9998], ["Ga", 0.3281, 0.6569, 0.0006], ["Ga", 0.3361, 0.171, 0.0044], ["Ga", 0.5016, 0.4975, 0.9978], ["Ga", 0.6729, 0.8366, 0.9985], ["Ga", 0.508, 0.0043, 0.9962], ["Ga", 0.6676, 0.3377, 0.0004], ["Ga", 0.837, 0.6707, 0.9991], ["Ga", 0.8369, 0.1703, 0.0056], ["N", 0.1694, 0.6691, 0.0138], ["N", 0.3394, 0.0012, 0.0112], ["N", 0.167, 0.1687, 0.0148], ["N", 0.3396, 0.4971, 0.0139], ["N", 0.5008, 0.8321, 0.01], ["N", 0.5031, 0.3373, 0.0145], ["N", 0.6668, 0.6671, 0.0115], ["N", 0.8378, 0.0035, 0.0134], ["N", 0.669, 0.1691, 0.0129], ["N", 0.8336, 0.5036, 0.0129], ["N", 0.0034, 0.8352, 0.0137], ["N", 0.0024, 0.3402, 0.0126], ["Ga", 0.1669, 0.6671, 0.0525], ["Ga", 0.3341, 0.9989, 0.0517], ["Ga", 0.1662, 0.1671, 0.0533], ["Ga", 0.335, 0.4993, 0.0526], ["Ga", 0.4999, 0.8331, 0.0511], ["Ga", 0.501, 0.3355, 0.0531], ["Ga", 0.6661, 0.6657, 0.0515], ["Ga", 0.8338, 0.9991, 0.0531], ["Ga", 0.6651, 0.167, 0.0527], ["Ga", 0.8334, 0.501, 0.0521], ["Ga", 0.0004, 0.8328, 0.0526], ["Ga", 0.0021, 0.3362, 0.0527], ["N", 0.0, 0.5, 0.0654], ["N", 0.1667, 0.8333, 0.0654], ["N", 0.0, 0.0, 0.0654], ["N", 0.1667, 0.3333, 0.0654], ["N", 0.3333, 0.6667, 0.0654], ["N", 0.3333, 0.1667, 0.0654], ["N", 0.5, 0.5, 0.0654], ["N", 0.6667, 0.8333, 0.0654], ["N", 0.5, 0.0, 0.0654], ["N", 0.6667, 0.3333, 0.0654], ["N", 0.8333, 0.6667, 0.0654], ["N", 0.8333, 0.1667, 0.0654], ["Ga", 0.0, 0.5, 0.105], ["Ga", 0.1667, 0.8333, 0.105], ["Ga", 0.0, 0.0, 0.105], ["Ga", 0.1667, 0.3333, 0.105], ["Ga", 0.3333, 0.6667, 0.105], ["Ga", 0.3333, 0.1667, 0.105], ["Ga", 0.5, 0.5, 0.105], ["Ga", 0.6667, 0.8333, 0.105], ["Ga", 0.5, 0.0, 0.105], ["Ga", 0.6667, 0.3333, 0.105], ["Ga", 0.8333, 0.6667, 0.105], ["Ga", 0.8333, 0.1667, 0.105], ["N", 0.1667, 0.6667, 0.1179], ["N", 0.3333, 1.0, 0.1179], ["N", 0.1667, 0.1667, 0.1179], ["N", 0.3333, 0.5, 0.1179], ["N", 0.5, 0.8333, 0.1179], ["N", 0.5, 0.3333, 0.1179], ["N", 0.6667, 0.6667, 0.1179], ["N", 0.8333, 1.0, 0.1179], ["N", 0.6667, 0.1667, 0.1179], ["N", 0.8333, 0.5, 0.1179], ["N", 0.0, 0.8333, 0.1179], ["N", 1.0, 0.3333, 0.1179], ["Ga", 0.1667, 0.6667, 0.1575], ["Ga", 0.3333, 1.0, 0.1575], ["Ga", 0.1667, 0.1667, 0.1575], ["Ga", 0.3333, 0.5, 0.1575], ["Ga", 0.5, 0.8333, 0.1575], ["Ga", 0.5, 0.3333, 0.1575], ["Ga", 0.6667, 0.6667, 0.1575], ["Ga", 0.8333, 1.0, 0.1575], ["Ga", 0.6667, 0.1667, 0.1575], ["Ga", 0.8333, 0.5, 0.1575], ["Ga", 0.0, 0.8333, 0.1575], ["Ga", 1.0, 0.3333, 0.1575], ["N", 0.0, 0.5, 0.1704], ["N", 0.1667, 0.8333, 0.1704], ["N", 0.0, 0.0, 0.1704], ["N", 0.1667, 0.3333, 0.1704], ["N", 0.3333, 0.6667, 0.1704], ["N", 0.3333, 0.1667, 0.1704], ["N", 0.5, 0.5, 0.1704], ["N", 0.6667, 0.8333, 0.1704], ["N", 0.5, 0.0, 0.1704], ["N", 0.6667, 0.3333, 0.1704], ["N", 0.8333, 0.6667, 0.1704], ["N", 0.8333, 0.1667, 0.1704], ["Ga", 0.0, 0.5, 0.21], ["Ga", 0.1667, 0.8333, 0.21], ["Ga", 0.0, 0.0, 0.21], ["Ga", 0.1667, 0.3333, 0.21], ["Ga", 0.3333, 0.6667, 0.21], ["Ga", 0.3333, 0.1667, 0.21], ["Ga", 0.5, 0.5, 0.21], ["Ga", 0.6667, 0.8333, 0.21], ["Ga", 0.5, 0.0, 0.21], ["Ga", 0.6667, 0.3333, 0.21], ["Ga", 0.8333, 0.6667, 0.21], ["Ga", 0.8333, 0.1667, 0.21], ["N", 0.1667, 0.6667, 0.2229], ["N", 0.3333, 1.0, 0.2229], ["N", 0.1667, 0.1667, 0.2229], ["N", 0.3333, 0.5, 0.2229], ["N", 0.5, 0.8333, 0.2229], ["N", 0.5, 0.3333, 0.2229], ["N", 0.6667, 0.6667, 0.2229], ["N", 0.8333, 1.0, 0.2229], ["N", 0.6667, 0.1667, 0.2229], ["N", 0.8333, 0.5, 0.2229], ["N", 0.0, 0.8333, 0.2229], ["N", 1.0, 0.3333, 0.2229], ["H", 0.3333, 1.0, 0.2435], ["H", 0.1667, 0.1667, 0.2435], ["H", 0.3333, 0.5, 0.2435], ["H", 0.5, 0.8333, 0.2435], ["H", 0.6667, 0.6667, 0.2435], ["H", 0.6667, 0.1667, 0.2435], ["H", 0.8333, 0.5, 0.2435], ["H", 0.0, 0.8333, 0.2435], ["H", 1.0, 0.3333, 0.2435], ["O", 0.0407, 0.5675, 0.8737], ["O", 0.7076, 0.995, 0.7082], ["Nb", 0.4474, 0.5636, 0.6256], ["O", 0.5291, 0.0857, 0.6835], ["Si", 0.9349, 0.6017, 0.8909], ["Si", 0.5383, 0.0781, 0.9322], ["O", 0.0101, 0.9357, 0.9117], ["O", 0.5556, 0.4884, 0.7276], ["O", 0.8559, 0.0748, 0.7813], ["O", 0.8497, 0.1287, 0.6044], ["Si", 0.3112, 0.6886, 0.7169], ["Si", 0.1196, 0.0812, 0.8984], ["O", 0.2553, 0.6622, 0.6865], ["Si", 0.0779, 0.3336, 0.8924], ["Si", 0.8464, 0.5624, 0.6185], ["O", 0.513, 0.3742, 0.9179], ["Si", 0.7688, 0.2927, 0.8903], ["O", 0.0406, 0.0119, 0.9636], ["O", 0.3943, 0.2599, 0.6781], ["Si", 0.0731, 0.6677, 0.9457], ["O", 0.6496, 0.5247, 0.7884], ["O", 0.2088, 0.7557, 0.6427], ["Si", 0.8346, 0.4924, 0.6759], ["O", 0.0703, 0.1883, 0.8837], ["Si", 0.4537, 0.8683, 0.8861], ["O", 0.6335, 0.286, 0.7525], ["O", 0.0553, 0.3337, 0.7694], ["O", 0.3926, 0.6609, 0.6047], ["O", 0.9776, 0.6663, 0.9206], ["Si", 0.878, 0.7862, 0.8525], ["Si", 0.1443, 0.3751, 0.6363], ["O", 0.4405, 0.1448, 0.9354], ["O", 0.7964, 0.3413, 0.6911], ["O", 0.1631, 0.4096, 0.9191], ["O", 0.3921, 0.5616, 0.8306], ["O", 0.627, 0.3272, 0.965], ["O", 0.8611, 0.7222, 0.9634], ["Si", 0.2488, 0.5525, 0.9378], ["Nb", 0.5279, 0.5492, 0.9182], ["O", 0.9438, 0.7264, 0.8732], ["O", 0.6677, 0.0558, 0.8173], ["O", 0.4955, 0.1863, 0.5913], ["Nb", 0.6732, 0.9241, 0.7919], ["O", 0.3075, 0.8202, 0.7312], ["Si", 0.7306, 0.9109, 0.8854], ["O", 0.6783, 0.1868, 0.9142], ["O", 0.0342, 0.2157, 0.646], ["O", 0.1073, 0.1224, 0.7676], ["O", 0.8043, 0.5792, 0.7404], ["O", 0.7704, 0.1178, 0.6549], ["O", 0.9902, 0.9307, 0.8374], ["O", 0.4977, 0.4671, 0.9597], ["O", 0.0915, 0.4766, 0.649], ["O", 0.4755, 0.735, 0.7146], ["O", 0.1911, 0.455, 0.8672], ["Si", 0.8828, 0.0999, 0.6339], ["Si", 0.3416, 0.6514, 0.8124], ["Nb", 0.8559, 0.8519, 0.9398], ["O", 0.7351, 0.7963, 0.797], ["O", 0.1539, 0.8099, 0.963], ["O", 0.3793, 0.2726, 0.7702], ["Si", 0.1334, 0.5005, 0.7633], ["O", 0.1235, 0.2731, 0.9654], ["Nb", 0.3565, 0.0906, 0.6765], ["O", 0.7663, 0.8112, 0.8675], ["O", 0.1919, 0.6531, 0.9286], ["O", 0.1499, 0.8768, 0.6017], ["O", 0.4044, 0.9094, 0.6054], ["O", 0.9189, 0.7121, 0.7839], ["O", 0.5675, 0.0288, 0.9611], ["Si", 0.7743, 0.6715, 0.7997], ["O", 0.6281, 0.6918, 0.6406], ["O", 0.9732, 0.5546, 0.6041], ["Si", 0.6336, 0.842, 0.7241], ["O", 0.2557, 0.5739, 0.7855], ["O", 0.3262, 0.2124, 0.9677], ["O", 0.222, 0.6559, 0.8313], ["O", 0.859, 0.9465, 0.6415], ["O", 0.0677, 0.197, 0.8154], ["Nb", 0.1555, 0.1139, 0.8371], ["O", 0.711, 0.6841, 0.9189], ["Si", 0.1399, 0.6258, 0.6629], ["O", 0.925, 0.3103, 0.8916], ["Si", 0.7837, 0.7916, 0.6272], ["O", 0.4971, 0.9712, 0.8599], ["O", 0.7031, 0.2339, 0.8602], ["O", 0.2152, 0.5473, 0.7345], ["Si", 0.2695, 0.8883, 0.6215], ["O", 0.1616, 0.3799, 0.6044], ["O", 0.0552, 0.7811, 0.7373], ["Nb", 0.713, 0.1435, 0.6873], ["O", 0.6234, 0.8843, 0.7551], ["O", 0.4807, 0.7935, 0.8041], ["O", 0.7222, 0.7602, 0.7194], ["O", 0.2343, 0.9838, 0.7055], ["O", 0.4525, 0.5148, 0.881], ["O", 0.7926, 0.4505, 0.8923], ["Si", 0.1899, 0.6123, 0.8626], ["O", 0.2449, 0.0838, 0.8079], ["Si", 0.656, 0.0769, 0.8496], ["Si", 0.9535, 0.654, 0.7566], ["O", 0.3018, 0.44, 0.6494], ["O", 0.7622, 0.0394, 0.8651], ["O", 0.7522, 0.5657, 0.6893], ["O", 0.4636, 0.4553, 0.6007], ["O", 0.7394, 0.8761, 0.9636], ["O", 0.2102, 0.1805, 0.9231], ["O", 0.9997, 0.6041, 0.6785], ["O", 0.1968, 0.0626, 0.8721], ["O", 0.3078, 0.7296, 0.8803], ["Si", 0.7102, 0.6062, 0.7176], ["O", 0.798, 0.6596, 0.831], ["O", 0.3048, 0.0229, 0.6419], ["O", 0.2656, 0.0036, 0.7586], ["O", 0.7691, 0.8183, 0.5958], ["O", 0.4115, 0.6182, 0.9294], ["O", 0.7248, 0.5224, 0.5963], ["Si", 0.3474, 0.4579, 0.8562], ["O", 0.8771, 0.7154, 0.6308], ["O", 0.4479, 0.9412, 0.9133], ["O", 0.7893, 0.4559, 0.6448], ["O", 0.7993, 0.9613, 0.9142], ["O", 0.0185, 0.554, 0.7636], ["O", 0.2452, 0.5467, 0.9702], ["Nb", 0.5661, 0.3931, 0.7593], ["Si", 0.4893, 0.302, 0.9486], ["Si", 0.2474, 0.1182, 0.7755], ["O", 0.9821, 0.5288, 0.9636], ["Si", 0.2166, 0.8981, 0.7331], ["O", 0.2992, 0.3038, 0.8464], ["Si", 0.0207, 0.1858, 0.7837], ["Si", 0.1699, 0.1669, 0.9545], ["O", 0.5631, 0.8134, 0.8885]]}, "definitions": "The barrier for holes is the channel's valence edge less the insulator's, and that for electrons is the insulator's conduction edge less the channel's. By our own rule, the glass's valence edge passes over one filled level for every 20 anions, which in oxides usually puts it 0.2 to 0.7 eV under the highest, and with nitrogen can put it further. Its conduction edge passes over up to as many empty levels that are spread over fewer than ten atoms.", "run_times": ["r²SCAN and HSE06 on the channel's crystal (4 atoms): 11 s on 16 vCPUs (Intel Xeon).", "melt, quench and vibrations of the glass with PET-MAD, 6 runs (124 atoms): 2,899 to 3,081 s each on 4 vCPUs (AMD EPYC).", "r²SCAN relaxation of the glass in the DFT code, 6 runs (124 atoms): 140 to 520 s each on 16 vCPUs (AMD EPYC, Intel Xeon).", "levels of the glass in the DFT code, once with HSE06 and twice with dielectric-dependent PBE0, 6 runs (124 atoms): 265 to 949 s each on 16 vCPUs (AMD EPYC, Intel Xeon).", "melt and quench of the insulator on the channel with PET-MAD, 10 runs (301 atoms): 733 to 3,755 s each on 16 vCPUs (AMD EPYC, Intel Xeon).", "r²SCAN relaxation of the stack in the DFT code, 10 runs (391 atoms): 423 to 1,255 s each on 16 vCPUs (AMD EPYC, Intel Xeon)."]}